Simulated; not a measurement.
{"formula": "Sr2CaRh2", "space_group": "Immm", "property": "orbital make-up of the electronic states", "method": {"name": "r²SCAN, with Löwdin's projections of the states", "program": "our DFT code", "known_error": "In our tests on 61 crystals, our DFT code and VASP agreed within 0.05 eV on a centre and 1 point on a share nine times in ten, but another choice of orbitals often changes a share by 10 to 60% of itself, and typically moves a centre by 0.1 eV, or by 0.3 for an early metal's d and 0.7 for a metal's p."}, "notes": ["Our DFT code projects the states on free atoms' orbitals, made orthogonal by Löwdin's method, and our own script averages over energy, so counts and shares are approximate.", "A shell's centre is the mean energy of the middle 80% of its filled states, over all its element's atoms, and its marks are the means around their 10% and 90% points. Its count includes its share of the bonds, so a formally empty shell has one too.", "Energies are from the Fermi level, and states are counted down to −12 eV. A shell may have gaps between its marks, so its centre is a mean and needn't be a level. Weight in a distant band can pull a mark far out, and the centre too.", "Densities of states are of both spins, and are converged to about 5%, except beside narrow peaks and in dips. Those at the Fermi level are averaged over about 0.1 eV, so beside a steep edge they take in its tail.", "The rest of the states lies in shells that aren't named, such as most elements' outer s, or in no orbital, as between the atoms. Most metals' empty p shells aren't projected on, so their neighbours' counts and shares take in part of that weight.", "The empty d shells of Sr and Ca are projected on for the shares, and not for the counts.", "The d shells of Sr and Ca are wide enough to take in part of the neighbours' states, so their weight at the Fermi level can be too high."], "values": {"filled_shells": {"Rh 4d": {"electrons_per_atom": 9.0, "centre_eV": -1.49, "lower_mark_eV": -2.3, "upper_mark_eV": -0.6}}, "states_at_the_fermi_level_per_eV_per_atom": 0.44, "mean_states_per_eV_per_atom_in_ranges_from_the_fermi_level": {"−1.5 to 0 eV": 1.62, "−0.3 to 0 eV": 0.5, "0 to 0.3 eV": 0.43, "0 to 1.5 eV": 0.48}, "shares_at_the_fermi_level_percent": {"Rh 4d": 34, "Sr 4d": 30, "Ca 3d": 9, "the rest": 27}, "states_at_the_fermi_level_per_eV_per_atom_of_its_element": {"Sr 4d": 0.33, "Ca 3d": 0.2, "Rh 4d": 0.37}}, "structure": {"cell": {"a": 4.45, "b": 6.36, "c": 9.431}, "sites": [["Sr", "4i", 0, 0, 0.3042], ["Ca", "2b", 0, 0.5, 0.5], ["Rh", "4g", 0, 0.2931, 0]], "relaxed_in": "r²SCAN", "starting_structure": "a calculated one from the Alexandria database"}, "ground_state": {"method": "r²SCAN", "program": "our DFT code", "energy_above_hull_meV_per_atom": 59, "magnetic_order": "none"}, "notes_on_the_results": {"notes": ["Within 1.5 eV of the Fermi level the density of states, per eV and atom and averaged over about 0.1 eV, is highest (3.10) at −1.35 eV. It stays above half of that from −2.43 to −0.53 eV, which reaches beyond those 1.5 eV. Within 1.5 eV of the Fermi level it is lowest (0.38) at +0.75 eV."]}, "run_times": {"this_property": ["Our DFT code, r²SCAN single point with density of states, 2 runs (5 atoms, 10×10×10 k-mesh, 18×18×18 k-mesh for the density of states): 22 to 29 s each on 16 vCPUs (AMD EPYC).", "Of these, the runs added for the analysis of the shells (methods run: r²SCAN) used 5.9 vCPU-minutes.", "Of these, the runs added for the analysis of the Fermi level (methods run: r²SCAN) used 7.7 vCPU-minutes.", "A calculation may also rest on runs that weren't added for it."]}}